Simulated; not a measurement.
{"formula": "GaAlN2", "space_group": "I-42d", "property": "orbital make-up of the electronic states", "method": {"name": "r²SCAN, with Löwdin's projections of the states", "program": "our DFT code", "known_error": "In our tests on 61 crystals, our DFT code and VASP agreed within 0.05 eV on a centre and 1 point on a share nine times in ten, but another choice of orbitals often changes a share by 10 to 60% of itself, and typically moves a centre by 0.1 eV, or by 0.3 for an early metal's d and 0.7 for a metal's p."}, "notes": ["Our DFT code projects the states on free atoms' orbitals, made orthogonal by Löwdin's method, and our own script averages over energy, so counts and shares are approximate.", "A shell's centre is the mean energy of the middle 80% of its filled states, over all its element's atoms, and its marks are the means around their 10% and 90% points. Its count includes its share of the bonds, so a formally empty shell has one too.", "What a shell has below the lowest energy that is counted, as in the 2s bands of N, O and F, is left out, so its count can be short.", "Energies are from the valence-band top, and states are counted down to −12 eV, or −17 for Ga 4s. A shell may have gaps between its marks, so its centre is a mean and needn't be a level. Weight in a distant band can pull a mark far out, and the centre too.", "The shares of the highest filled and the lowest empty state are means over any states that are degenerate with them. Those within 0.3 eV can differ, since a flatter band nearby can outweigh that state.", "The remaining notes are on the crystal's structure and ground state.", "The gap in r²SCAN is typically 20 to 30% too narrow, by our tests."], "caution": "Some of these results are doubtful; see the notes after them.", "structure": {"cell": {"a": 4.432, "c": 8.871}, "sites": [["Ga", "4a", 0, 0, 0], ["Al", "4b", 0, 0, 0.5], ["N", "8d", 0.2626, 0.25, 0.125]], "relaxed_in": "r²SCAN", "starting_structure": "a calculated one from the Alexandria database"}, "values": {"filled_shells": {"Ga 4s": {"electrons_per_atom": 0.7, "centre_eV": -6.88, "lower_mark_eV": -15.1, "upper_mark_eV": -2.9}, "Ga 4p": {"electrons_per_atom": 0.9, "centre_eV": -2.86, "lower_mark_eV": -5.4, "upper_mark_eV": -0.9}, "Al 3p": {"electrons_per_atom": 0.8, "centre_eV": -3.0, "lower_mark_eV": -5.7, "upper_mark_eV": -1.1}, "N 2p": {"electrons_per_atom": 4.4, "centre_eV": -2.44, "lower_mark_eV": -5.3, "upper_mark_eV": -0.6}}, "shares_within_0.3_eV_of_the_valence_band_top_percent": {"N 2p": 93, "Ga 4p": 3, "Al 3p": 1, "the rest": 4}, "shares_within_0.3_eV_of_the_conduction_band_bottom_percent": {"Ga 4s": 26, "N 2p": 7, "Ga 4p": 2, "Al 3p": 1, "the rest": 63}, "shares_of_the_highest_filled_state_percent": {"N 2p": 95, "Ga 4p": 1, "the rest": 4}, "shares_of_the_lowest_empty_state_percent": {"Ga 4s": 29, "N 2p": 3, "the rest": 68}}, "ground_state": {"method": "r²SCAN", "program": "our DFT code", "energy_above_hull_meV_per_atom": 14, "magnetic_order": "none"}, "notes_on_the_results": {"notes": ["The rest of the states lies in shells that aren't named, such as most elements' outer s, or in no orbital, as between the atoms. At the conduction-band bottom it is so large that the named shells are a poor description.", "The remaining notes are on the crystal's structure and ground state.", "Another structure of this formula, one from the Materials Project in space group P3m1, lies 6 meV per atom below the crystal."]}, "run_times": {"this_property": ["Our DFT code, r²SCAN single point with density of states (8 atoms, 7×7×7 k-mesh, 14×14×14 k-mesh for the density of states): 9 s on 16 vCPUs (AMD EPYC)."]}}